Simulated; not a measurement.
{"formula": "SrRuGe", "space_group": "P4/nmm", "property": "electric field gradients and quadrupole couplings", "method": {"name": "r²SCAN+rVV10", "program": "dft", "known_error": "In our tests on 74 crystals, 83 quadrupole couplings of various elements lay typically 10% from the measured ones, and within 25% four times in five, though small ones can be far off."}, "notes": ["The gradients are for atoms at rest. Vzz is the tensor's principal value of largest size. A coupling is the size of eQVzz/h, for the isotope's tabulated quadrupole moment Q (Stone, IAEA, INDC(NDS)-0833, 2021)."], "caution": "Some of these results are doubtful; see the notes after them.", "structure": {"origin_choice": 2, "cell": {"a": 4.372, "c": 7.138}, "sites": [["Sr", "2c", 0.25, 0.25, 0.3132], ["Ru", "2a", 0.75, 0.25, 0], ["Ge", "2c", 0.25, 0.25, 0.8344]], "relaxed_in": "r²SCAN+rVV10", "starting_structure": "a calculated one from the Open Quantum Materials Database"}, "values": {"sites": {"Sr": {"Vzz_1e21_V_per_m2": -2.47, "asymmetry": 0.0, "isotope": "87Sr", "quadrupole_coupling_size_MHz": 18.2, "highest_NQR_line_MHz": 3.03}, "Ru": {"Vzz_1e21_V_per_m2": 7.54, "asymmetry": 0.0, "isotope": "101Ru", "quadrupole_coupling_size_MHz": 83.9, "highest_NQR_line_MHz": 25.2}, "Ge": {"Vzz_1e21_V_per_m2": 1.34, "asymmetry": 0.0, "Vzz_axis": "along c", "isotope": "73Ge", "quadrupole_coupling_size_MHz": 6.36, "highest_NQR_line_MHz": 1.06}}}, "ground_state": {"method": "r²SCAN+rVV10", "program": "dft", "energy_above_hull_meV_per_atom": 2, "magnetic_order": "none"}, "notes_on_the_results": {"notes": ["By Löwdin's projections, Ge's p orbital along the axis of Vzz holds 1.04 electrons, and the two across it 0.94 each on average. These counts move charge from anions to cations, so they compare only between sites with like neighbours, and to about 0.03 electron. In our tests an imbalance of under 0.2 electron followed the gradient poorly.", "At Sr and Ru, a coarser mesh of k-points may change the gradient by up to a quarter, or by 0.04 × 10²¹ V/m² where it is small."]}, "run_times": {"this_property": ["r²SCAN+rVV10 single point with electric field gradients (6 atoms, 2,704 k-points): 11 s on 16 vCPUs (AMD EPYC).", "r²SCAN+rVV10 single point with electric field gradients (6 atoms, 1,440 k-points): 17 s on 4 vCPUs (AMD EPYC).", "r²SCAN+rVV10 single point (6 atoms, 640 k-points): 17 s on 4 vCPUs (AMD EPYC).", "Together these used 5.2 vCPU-minutes."]}}